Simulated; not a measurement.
{"formula": "C15H18O5S2", "space_group": "Cc", "property": "electric field gradients and quadrupole couplings", "method": {"name": "r²SCAN+rVV10", "program": "dft", "known_error": "In our tests on 74 crystals, 83 quadrupole couplings of various elements lay typically 10% from the measured ones, and within 25% four times in five, though small ones can be far off."}, "notes": ["The gradients are for atoms at rest. Vzz is the tensor's principal value of largest size. A coupling is the size of eQVzz/h, for the isotope's tabulated quadrupole moment Q (Stone, IAEA, INDC(NDS)-0833, 2021). A site's number counts its element's sites in the structure's order.", "Our tests had no ²H. Where water or a CH₃, NH₃ or NH₄ group turns, a measured coupling is an average, and can be far smaller.", "The remaining notes are on the crystal's structure and ground state.", "In a crystal of molecules, the gap in r²SCAN+rVV10 was typically 35 to 45% narrower than by G₀W₀ in our tests."], "caution": "Some of these results are doubtful; see the notes after them.", "structure": {"cell": {"a": 8.555, "b": 26.964, "c": 7.026, "beta": 115.83}, "sites": [["C", "4a", 0, 0.0437, 0], ["C", "4a", 0.0043, 0.3712, 0.1304], ["C", "4a", 0.0797, 0.2996, 0.3622], ["C", "4a", 0.1027, 0.4217, 0.1837], ["C", "4a", 0.1158, 0.4172, 0.5222], ["C", "4a", 0.1318, 0.3299, 0.2509], ["C", "4a", 0.2144, 0.4179, 0.417], ["C", "4a", 0.2717, 0.3189, 1.0098], ["C", "4a", 0.3038, 0.3261, 0.241], ["C", "4a", 0.3708, 0.1247, 0.7238], ["C", "4a", 0.4038, 0.4079, 0.4914], ["C", "4a", 0.4117, 0.2819, 0.3708], ["C", "4a", 0.4224, 0.3727, 0.3284], ["C", "4a", 0.427, 0.0794, 0.875], ["C", "4a", 0.4828, 0.3821, 0.7075], ["H", "4a", 0.0362, 0.2182, 0.8634], ["H", "4a", 0.1166, 0.1286, 0.2474], ["H", "4a", 0.1377, 0.0505, 0.0508], ["H", "4a", 0.1469, 0.2682, 0.4595], ["H", "4a", 0.1616, 0.4127, 0.6906], ["H", "4a", 0.1627, 0.4332, 0.0824], ["H", "4a", 0.1926, 0.2861, 0.9438], ["H", "4a", 0.2045, 0.3505, 0.911], ["H", "4a", 0.2371, 0.1206, 0.6063], ["H", "4a", 0.3446, 0.2473, 0.3015], ["H", "4a", 0.3362, 0.0692, 0.9382], ["H", "4a", 0.3964, 0.3142, 1.005], ["H", "4a", 0.4089, 0.3493, 0.7087], ["H", "4a", 0.4343, 0.2833, 0.5359], ["H", "4a", 0.442, 0.1362, 0.4603], ["H", "4a", 0.4482, 0.4744, 0.3457], ["H", "4a", 0.4847, 0.4078, 0.8288], ["H", "4a", 0.487, 0.4815, 0.6136], ["O", "4a", 0.0112, 0.4877, 0.7711], ["O", "4a", 0.0352, 0.1201, 0.7718], ["O", "4a", 0.2432, 0.2149, 0.711], ["O", "4a", 0.2803, 0.0356, 0.4864], ["O", "4a", 0.3934, 0.176, 0.0641], ["S", "4a", 0.3808, 0.183, 0.8538], ["S", "4a", 0.4373, 0.0351, 0.6815]], "relaxed_in": "r²SCAN+rVV10", "starting_structure": "a measured one from the Crystallography Open Database"}, "values": {"sites": {"C1": {"Vzz_1e21_V_per_m2": 1.13, "asymmetry": 0.23}, "C2": {"Vzz_1e21_V_per_m2": -1.25, "asymmetry": 0.34}, "C3": {"Vzz_1e21_V_per_m2": -2.17, "asymmetry": 0.1}, "C4": {"Vzz_1e21_V_per_m2": 1.7, "asymmetry": 0.58}, "C5": {"Vzz_1e21_V_per_m2": -1.88, "asymmetry": 0.87}, "C6": {"Vzz_1e21_V_per_m2": 3.28, "asymmetry": 0.45}, "C7": {"Vzz_1e21_V_per_m2": -1.99, "asymmetry": 0.99}, "C8": {"Vzz_1e21_V_per_m2": 1.34, "asymmetry": 0.4}, "C9": {"Vzz_1e21_V_per_m2": 0.71, "asymmetry": 0.84}, "C10": {"Vzz_1e21_V_per_m2": -1.68, "asymmetry": 0.74}, "C11": {"Vzz_1e21_V_per_m2": -0.67, "asymmetry": 0.86}, "C12": {"Vzz_1e21_V_per_m2": 1.42, "asymmetry": 0.34}, "C13": {"Vzz_1e21_V_per_m2": 5.27, "asymmetry": 0.06}, "C14": {"Vzz_1e21_V_per_m2": 1.94, "asymmetry": 0.93}, "C15": {"Vzz_1e21_V_per_m2": 1.09, "asymmetry": 0.16}, "H1": {"Vzz_1e21_V_per_m2": 2.74, "asymmetry": 0.05, "isotope": "2H", "quadrupole_coupling_size_MHz": 0.189, "highest_NQR_line_MHz": 0.144}, "H2": {"Vzz_1e21_V_per_m2": 2.8, "asymmetry": 0.04, "isotope": "2H", "quadrupole_coupling_size_MHz": 0.193, "highest_NQR_line_MHz": 0.147}, "H3": {"Vzz_1e21_V_per_m2": 2.86, "asymmetry": 0.04, "isotope": "2H", "quadrupole_coupling_size_MHz": 0.198, "highest_NQR_line_MHz": 0.15}, "H4": {"Vzz_1e21_V_per_m2": 2.74, "asymmetry": 0.07, "isotope": "2H", "quadrupole_coupling_size_MHz": 0.19, "highest_NQR_line_MHz": 0.146}, "H5": {"Vzz_1e21_V_per_m2": 3.01, "asymmetry": 0.06, "isotope": "2H", "quadrupole_coupling_size_MHz": 0.208, "highest_NQR_line_MHz": 0.159}, "H6": {"Vzz_1e21_V_per_m2": 2.76, "asymmetry": 0.01, "isotope": "2H", "quadrupole_coupling_size_MHz": 0.191, "highest_NQR_line_MHz": 0.143}, "H7": {"Vzz_1e21_V_per_m2": 2.82, "asymmetry": 0.04, "isotope": "2H", "quadrupole_coupling_size_MHz": 0.195, "highest_NQR_line_MHz": 0.148}, "H8": {"Vzz_1e21_V_per_m2": 2.85, "asymmetry": 0.05, "isotope": "2H", "quadrupole_coupling_size_MHz": 0.197, "highest_NQR_line_MHz": 0.15}, "H9": {"Vzz_1e21_V_per_m2": 2.73, "asymmetry": 0.03, "isotope": "2H", "quadrupole_coupling_size_MHz": 0.189, "highest_NQR_line_MHz": 0.143}, "H10": {"Vzz_1e21_V_per_m2": 2.75, "asymmetry": 0.04, "isotope": "2H", "quadrupole_coupling_size_MHz": 0.19, "highest_NQR_line_MHz": 0.145}, "H11": {"Vzz_1e21_V_per_m2": 2.8, "asymmetry": 0.01, "isotope": "2H", "quadrupole_coupling_size_MHz": 0.194, "highest_NQR_line_MHz": 0.146}, "H12": {"Vzz_1e21_V_per_m2": 2.79, "asymmetry": 0.04, "isotope": "2H", "quadrupole_coupling_size_MHz": 0.193, "highest_NQR_line_MHz": 0.146}, "H13": {"Vzz_1e21_V_per_m2": 2.81, "asymmetry": 0.03, "isotope": "2H", "quadrupole_coupling_size_MHz": 0.194, "highest_NQR_line_MHz": 0.147}, "H14": {"Vzz_1e21_V_per_m2": 2.82, "asymmetry": 0.04, "isotope": "2H", "quadrupole_coupling_size_MHz": 0.195, "highest_NQR_line_MHz": 0.148}, "H15": {"Vzz_1e21_V_per_m2": 2.66, "asymmetry": 0.01, "isotope": "2H", "quadrupole_coupling_size_MHz": 0.183, "highest_NQR_line_MHz": 0.138}, "H16": {"Vzz_1e21_V_per_m2": 2.84, "asymmetry": 0.04, "isotope": "2H", "quadrupole_coupling_size_MHz": 0.197, "highest_NQR_line_MHz": 0.149}, "H17": {"Vzz_1e21_V_per_m2": 2.76, "asymmetry": 0.04, "isotope": "2H", "quadrupole_coupling_size_MHz": 0.191, "highest_NQR_line_MHz": 0.145}, "H18": {"Vzz_1e21_V_per_m2": 2.86, "asymmetry": 0.04, "isotope": "2H", "quadrupole_coupling_size_MHz": 0.197, "highest_NQR_line_MHz": 0.15}, "O1": {"Vzz_1e21_V_per_m2": 12.3, "asymmetry": 0.15, "Vzz_axis": "towards a neighbouring S", "isotope": "17O", "quadrupole_coupling_size_MHz": 7.6, "highest_NQR_line_MHz": 2.27}, "O2": {"Vzz_1e21_V_per_m2": -17.8, "asymmetry": 0.4, "Vzz_axis": "at 89° to its shortest bond (to C)", "isotope": "17O", "quadrupole_coupling_size_MHz": 11.0, "highest_NQR_line_MHz": 3.2}, "O3": {"Vzz_1e21_V_per_m2": 12.1, "asymmetry": 0.05, "Vzz_axis": "towards a neighbouring S", "isotope": "17O", "quadrupole_coupling_size_MHz": 7.49, "highest_NQR_line_MHz": 2.25}, "O4": {"Vzz_1e21_V_per_m2": 11.7, "asymmetry": 0.14, "Vzz_axis": "towards a neighbouring S", "isotope": "17O", "quadrupole_coupling_size_MHz": 7.26, "highest_NQR_line_MHz": 2.17}, "O5": {"Vzz_1e21_V_per_m2": 12.0, "asymmetry": 0.01, "Vzz_axis": "towards a neighbouring S", "isotope": "17O", "quadrupole_coupling_size_MHz": 7.45, "highest_NQR_line_MHz": 2.23}, "S1": {"Vzz_1e21_V_per_m2": 0.84, "asymmetry": 0.57, "isotope": "33S", "quadrupole_coupling_size_MHz": 1.4, "highest_NQR_line_MHz": 0.738}, "S2": {"Vzz_1e21_V_per_m2": -1.04, "asymmetry": 0.34, "isotope": "33S", "quadrupole_coupling_size_MHz": 1.74, "highest_NQR_line_MHz": 0.885}}}, "ground_state": {"method": "r²SCAN+rVV10", "program": "dft", "energy_above_hull_meV_per_atom": 232, "magnetic_order": "none"}, "notes_on_the_results": {"notes": ["By Löwdin's projections, O1's p orbital along the axis of Vzz holds 1.45 electrons, and the two across it 1.75 each on average; O2's p orbital along the axis of Vzz holds 1.83 electrons, and the two across it 1.44 each on average; O3's p orbital along the axis of Vzz holds 1.45 electrons, and the two across it 1.76 each on average. These counts move charge from anions to cations, so they compare only between sites with like neighbours, and to about 0.03 electron. In our tests such counts followed large changes of a gradient, but not always those of about 10%.", "Where the asymmetry is near 1, Vzz's sign and axis say little.", "The remaining notes are on the crystal's structure and ground state.", "Its volume ends 5% smaller than in the measured structure from which it began. The calculation leaves out thermal and zero-point expansion."]}, "run_times": {"this_property": ["r²SCAN+rVV10 single point with electric field gradients (80 atoms, 60 k-points): 83 s on 16 vCPUs (Intel Xeon).", "r²SCAN+rVV10 single point (80 atoms, 60 k-points): 90 s on 16 vCPUs (Intel Xeon).", "Together these used 46 vCPU-minutes."]}}